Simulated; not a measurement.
{"formula": "Y3RhIr2In2Ge", "space_group": "Amm2", "property": "optical response and colour of a metal", "method": {"name": "r²SCAN", "program": "dft", "known_error": "In our tests on 21 metals, its reflectance near 633 nm missed the measured one by 4 percentage points in the median, but by 19 to 28 in copper, TiN and AuAl₂, and in an earlier test by 38 in VN."}, "notes": ["The spectrum is that of independent particles, without local fields or spin–orbit coupling. The free electrons' damping isn't calculated, but taken as 0.1 eV. The transitions between bands are smeared by 0.1 eV, and their lifetimes, which would smooth peaks and dips, are left out.", "A reflectance is a flat surface's at normal incidence, and the colour is that of its mirror reflection in daylight. They and ε are means over polarisations. The film is free-standing and has that mean ε, and the sunlight is AM1.5G. The sphere is far smaller than the wavelength, and a value for a range is a mean over photon energy. The dip is the lowest clear local minimum from 390 to 750 nm, and its place is only rough.", "The lowest plasmon is taken as the first energy at which ε₁ rises through zero with an ε₂ under 2, or under 5 if that zero is sharp. The strongest peak of energy loss can lie far higher. Over 8 eV ε₁ often grazes zero, so the plasmon can be many eV wide, and another zero could have counted. Its energy hasn't been tested against measurement."], "values": {"unscreened_plasma_energy_of_free_electrons_eV": 3.24, "least_unscreened_plasma_energy_over_polarisations_eV": 2.52, "polarisation_of_plasmon_and_onset": "along a", "lowest_plasmon_eV": 14.07, "interband_onset_eV": null, "reflectance_percent": {"450 nm": 51, "550 nm": 46, "633 nm": 49, "650 nm": 51}, "permittivity_at_633_nm": {"ε1": -0.33, "ε2": 15}, "dip_in_reflectance": {"wavelength_nm": 600, "reflectance_percent": 45}, "interband_ε2": {"0.5 eV": 79, "0.75 eV": 48, "1 eV": 35, "1.25 eV": 21, "1.5 eV": 19, "2 eV": 14, "3 eV": 15, "5 eV": 8.5}, "plasmonic_quality_−ε1/ε2_at_633_nm": 0.02, "colour_CIELAB": {"L*": 74, "a*": 2, "b*": -4, "C*": 5}, "sunlight_absorbed_by_an_opaque_piece_percent": 43, "daylight_through_a_10_nm_film_percent": 29, "width_of_hyperbolic_range_eV": 0.0, "absorption_of_a_small_sphere_in_water_um2_per_um3": {"400 to 700 nm": 15, "700 to 1350 nm": 6.5}, "mean_interband_ε2_from_800_to_2500_nm": 37}, "structure": {"cell": {"a": 3.857, "b": 12.906, "c": 7.36}, "sites": [["Y", "2a", 0, 0, 0], ["Y", "4d", 0, 0.2017, 0.3666], ["Rh", "2a", 0, 0, 0.5326], ["Ir", "4e", 0.5, 0.1663, 0.0799], ["In", "4e", 0.5, 0.1233, 0.702], ["Ge", "2b", 0.5, 0, 0.3109]], "relaxed_in": "r²SCAN", "starting_structure": "a calculated one from the Open Quantum Materials Database"}, "ground_state": {"method": "r²SCAN", "program": "dft", "energy_above_hull_meV_per_atom": 30, "magnetic_order": "none"}, "notes_on_the_results": {"notes": ["The free electrons' plasma energy is 3.24 eV (4.2 along a, 2.7 along b and 2.5 along c). The plasmon is given for light polarised along a, where the crystal conducts best. That polarisation's ε₁ first rises through zero at 1.41 eV, but with an ε₂ of 17 that is too damped to count as a plasmon. The lowest zero that is sharp, or has little loss, is the plasmon at 14.07 eV.", "Up to 8 eV, the mean ε₂ of the transitions between bands has a local peak of 17 at 2.7 eV. For light polarised along a, the ε₂ of the transitions between bands is already over 1 at 0.3 eV, the lowest energy that is looked at, so no onset is given. A clear window, in which it stays under 1 just above the plasmon, is looked for only where the plasmon lies under 5 eV.", "At 633 nm, by axis, ε is −0.49 + 20i along a, −0.94 + 12i along b and 0.46 + 12i along c. Depending on the polarisation, it reflects 54% along a, 47% along b and 45% along c, a contrast of 9 points.", "The absorption of a small sphere of it in water has no strong, clear peak between 0.5 and 5 eV, but rises to 59 μm² per μm³ by 5 eV. The sphere's plasmon needs ε₁ near −3.5 and a small ε₂.", "From 1.41 eV to 1.93 eV, ε₁ is negative for one polarisation and positive for another, and that is the widest of several such stretches. But to count as hyperbolic it has to be larger in size than ε₂ in both, and no such range is 0.05 eV wide. Within that stretch it comes nearest at 1.56 eV, where ε is 3.1 + 20i along a, −3.1 + 17i along b and −5.7 + 21i along c."]}, "run_times": {"this_property": ["r²SCAN single point with independent-particle optics (9 atoms, 360 k-points, 180-point k-mesh for the optics, 147 bands, k·p interpolation between the k-points): 3.5 min on 4 vCPUs (AMD EPYC)."]}}